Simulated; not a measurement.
{"pair": "Be–Sn", "atomic_numbers": [4, 50], "series": ["Short-range repulsion between Be and another atom", "Short-range repulsion between Sn and another atom"], "about": "The energy of two neutral atoms as they're pushed together, over that of the separate atoms in the same method. It sets how an ion scatters and slows in plasma etching, sputtering and implantation. Each value is that of the lowest electronic state found with the nuclei at rest. A real collision can be too fast to stay in that state, and can eject electrons, and in a solid the neighbours change the last few eV.", "method": "All-electron calculations in PySCF, spin-unrestricted, with scalar relativity (spin-free X2C), Gaussian nuclei, density fitting and no spin–orbit coupling. The basis is Dyall's uncontracted all-electron triple-zeta one, to which we added even-tempered diffuse functions, and d and f functions in its gaps. It has no counterpoise correction. Of the functionals, r²SCAN is the main one, and only ωB97M-V has a term for dispersion.", "search": "At each distance r²SCAN searched the spins and the numbers of filled σ, π, δ and φ orbitals, in the like double-zeta basis, with real orbitals and the symmetry C2v. It moved one electron at a time, tried the neighbouring distances' configurations and orbitals, and tried opposite spins on the two atoms. The other methods ranked up to twelve of its configurations within 2 eV of its lowest, in that basis. Its own lowest few and each of theirs were then run in the triple-zeta basis, where each method gives its lowest. They all start from r²SCAN's orbitals, so they can miss a state that it puts higher or lacks, as where Hartree–Fock would part the two spins further, or slide into another of the same symmetry. No solution's stability was tested, so one may be a saddle point, and too high. For each free atom, up to eight within 2 eV were run in every method. A d-block atom was also run from every high-spin filling of its s and d orbitals, and of their hybrids. Under about 100 eV, Hartree–Fock then made a like search of its own for the pair, and gives the lower of its two results. MP2 and CCSD(T) weren't run on that search's states.", "correlated_methods": "CCSD(T) is unrestricted MP2 in the triple-zeta basis, plus the difference between CCSD(T) and MP2 in the double-zeta one, without its highest empty orbitals. For the pair it's the lowest over the configurations that are lowest in r²SCAN, ωB97M-V or MP2. A run with an amplitude over 0.6 has broken down, and isn't counted, for the pair or for an atom. CCSD(T) also needs the same Hartree–Fock determinant in both bases. So under 100 eV it isn't given where a jump in the difference between their MP2 correlation energies suggests otherwise, as at about 0.2% of points. MP2 and CCSD(T) correlate the outer 26 of the 54 electrons, and are given only at distances where a gap still lies between those and the rest. In MP2 tests of four heavy pairs that freeze shallow shells, that raised the repulsion by up to 4% at 20 to 110 eV, and by up to 16% at a few eV.", "formulas": "ZBL, Kr–C and Molière aren't calculations of this pair. They're the general screened Coulomb formulas that simulators of sputtering and implantation use, with the last two on Firsov's screening length, as in SDTrimSP's manual (Mutzke et al., report IPP 2019-02).", "numerical_checks": "A sample of 89 pairs was searched again, about twice as widely. Atoms with open d shells are the hardest to search, and there is one such atom in 39 of those pairs, and two in 14. Of the sample's 1845 distances, the second search was over 0.05 eV lower at 5 (at worst by 0.08 eV, for Mg–La at 2.2 Å, or 4% of its energy of 2.11 eV), and the first at 4 (at worst by 0.12 eV, for Br–Zr at 2 Å, or 7.1% of its energy of -1.67 eV). At 24 test geometries of 12 pairs, a much finer grid, exact integrals on the same density, and dropping fewer nearly dependent functions each moved r²SCAN's repulsion by at most 0.004 eV, and at most 0.7%.", "lab_check": "This sort of pair hasn't been checked against measurements, which we have only for pairs of noble gases. Pairs of noble gases missed our check against 26 curves of 14 pairs, which were fitted to the scattering of fast beams between 1954 and 1974, and mostly come from one review (Leonas, Sov. Phys. Usp. 15, 266 (1973)). At the middles of those curves, from 0.4 to 78 eV, r²SCAN's closest approach is off by a mean 5.4% (the mark was 5%, the signed mean is +3.7% and the worst 13%), CCSD(T)'s by 5.4% and the ZBL formula's by 9.7%. In its changes between pairs, of a mean 0.61 Å, r²SCAN is off by 21% (the mark was a third), with the right sign in 219 of the 222 over 0.1 Å.", "free_atoms_in_r²SCAN": {"Be": {"spin": 0, "highest_filled_level_eV": -5.75}, "Sn": {"spin": 2, "highest_filled_level_eV": -4.41}}, "energies_eV": [{"distance_Å": 0.125, "r²SCAN": 9143.1, "LDA": 9138.0, "PBE0": 9141.6, "ωB97M-V": 9143.2, "Hartree–Fock": 9145.5, "MP2": 9141.8, "CCSD(T)": 9142.5, "ZBL": 9441.4, "Kr–C": 9234.0, "Molière": 8843.3}, {"distance_Å": 0.15, "r²SCAN": 6664.5, "LDA": 6659.1, "PBE0": 6663.2, "ωB97M-V": 6664.7, "Hartree–Fock": 6667.4, "MP2": 6663.5, "CCSD(T)": 6664.2, "ZBL": 6850.0, "Kr–C": 6682.5, "Molière": 6411.2}, {"distance_Å": 0.2, "r²SCAN": 3958.4, "LDA": 3952.0, "PBE0": 3957.9, "ωB97M-V": 3959.2, "Hartree–Fock": 3965.7, "MP2": 3960.1, "CCSD(T)": 3960.9, "ZBL": 3962.1, "Kr–C": 3869.7, "Molière": 3740.6}, {"distance_Å": 0.25, "r²SCAN": 2515.4, "LDA": 2509.9, "PBE0": 2515.0, "ωB97M-V": 2515.9, "Hartree–Fock": 2521.2, "MP2": 2516.9, "CCSD(T)": 2517.6, "ZBL": 2487.4, "Kr–C": 2443.9, "Molière": 2400.7}, {"distance_Å": 0.3, "r²SCAN": 1660.2, "LDA": 1655.5, "PBE0": 1659.8, "ωB97M-V": 1660.4, "Hartree–Fock": 1664.5, "MP2": 1660.6, "CCSD(T)": 1661.1, "ZBL": 1649.8, "Kr–C": 1632.6, "Molière": 1643.7}, {"distance_Å": 0.35, "r²SCAN": 1138.7, "LDA": 1134.5, "PBE0": 1138.4, "ωB97M-V": 1138.9, "Hartree–Fock": 1142.2, "MP2": 1138.6, "CCSD(T)": 1139.0, "ZBL": 1139.4, "Kr–C": 1134.5, "Molière": 1178.2}, {"distance_Å": 0.4, "r²SCAN": 812.4, "LDA": 808.3, "PBE0": 812.0, "ωB97M-V": 812.6, "Hartree–Fock": 815.4, "MP2": 811.9, "CCSD(T)": 812.3, "ZBL": 812.2, "Kr–C": 812.2, "Molière": 873.1}, {"distance_Å": 0.45, "r²SCAN": 601.2, "LDA": 597.2, "PBE0": 600.9, "ωB97M-V": 601.5, "Hartree–Fock": 604.0, "MP2": 600.7, "CCSD(T)": 601.1, "ZBL": 593.9, "Kr–C": 595.3, "Molière": 663.0}, {"distance_Å": 0.5, "r²SCAN": 458.3, "LDA": 454.2, "PBE0": 457.9, "ωB97M-V": 458.7, "Hartree–Fock": 461.4, "MP2": 457.9, "CCSD(T)": 458.3, "ZBL": 443.5, "Kr–C": 444.9, "Molière": 512.9}, {"distance_Å": 0.6, "r²SCAN": 274.3, "LDA": 271.1, "PBE0": 274.4, "ωB97M-V": 275.1, "Hartree–Fock": 278.4, "MP2": 274.9, "CCSD(T)": 275.5, "ZBL": 260.1, "Kr–C": 260.4, "Molière": 319.2}, {"distance_Å": 0.7, "r²SCAN": 165.0, "LDA": 162.6, "PBE0": 165.0, "ωB97M-V": 165.5, "Hartree–Fock": 167.7, "MP2": 165.2, "CCSD(T)": 165.6, "ZBL": 160.6, "Kr–C": 160.1, "Molière": 205.9}, {"distance_Å": 0.8, "r²SCAN": 101.6, "LDA": 99.72, "PBE0": 101.8, "ωB97M-V": 102.2, "Hartree–Fock": 103.9, "MP2": 101.7, "CCSD(T)": 102.2, "ZBL": 103.0, "Kr–C": 102.3, "Molière": 136.0}, {"distance_Å": 0.9, "r²SCAN": 64.7, "LDA": 63.19, "PBE0": 64.92, "ωB97M-V": 65.26, "Hartree–Fock": 66.75, "MP2": 64.75, "CCSD(T)": 65.24, "ZBL": 68.09, "Kr–C": 67.3, "Molière": 91.4}, {"distance_Å": 1.0, "r²SCAN": 42.58, "LDA": 41.35, "PBE0": 42.85, "ωB97M-V": 43.17, "Hartree–Fock": 44.5, "MP2": 42.7, "CCSD(T)": 43.16, "ZBL": 46.07, "Kr–C": 45.33, "Molière": 62.24}, {"distance_Å": 1.1, "r²SCAN": 28.76, "LDA": 27.71, "PBE0": 29.05, "ωB97M-V": 29.37, "Hartree–Fock": 30.62, "MP2": 28.94, "CCSD(T)": 29.38, "ZBL": 31.79, "Kr–C": 31.1, "Molière": 42.81}, {"distance_Å": 1.2, "r²SCAN": 19.71, "LDA": 18.79, "PBE0": 20.01, "ωB97M-V": 20.33, "Hartree–Fock": 21.52, "MP2": 19.94, "CCSD(T)": 20.36, "ZBL": 22.31, "Kr–C": 21.65, "Molière": 29.7}, {"distance_Å": 1.3, "r²SCAN": 13.54, "LDA": 12.72, "PBE0": 13.83, "ωB97M-V": 14.17, "Hartree–Fock": 15.3, "MP2": 13.82, "CCSD(T)": 14.21, "ZBL": 15.89, "Kr–C": 15.25, "Molière": 20.75}, {"distance_Å": 1.4, "r²SCAN": 9.209, "LDA": 8.479, "PBE0": 9.493, "ωB97M-V": 9.844, "Hartree–Fock": 10.91, "MP2": 9.542, "CCSD(T)": 9.898, "ZBL": 11.47, "Kr–C": 10.84, "Molière": 14.59}, {"distance_Å": 1.5, "r²SCAN": 6.005, "LDA": 5.259, "PBE0": 6.22, "ωB97M-V": 6.548, "Hartree–Fock": 7.683, "MP2": 6.209, "CCSD(T)": 6.46, "ZBL": 8.384, "Kr–C": 7.766, "Molière": 10.3}, {"distance_Å": 1.6, "r²SCAN": 3.539, "LDA": 2.866, "PBE0": 3.751, "ωB97M-V": 4.083, "Hartree–Fock": 5.095, "MP2": 3.774, "CCSD(T)": 4.006, "ZBL": 6.199, "Kr–C": 5.599, "Molière": 7.312}, {"distance_Å": 1.8, "r²SCAN": 0.508, "LDA": -0.028, "PBE0": 0.725, "ωB97M-V": 1.069, "Hartree–Fock": 1.887, "MP2": 1.119, "CCSD(T)": 1.088, "ZBL": 3.497, "Kr–C": 2.953, "Molière": 3.723}, {"distance_Å": 2.0, "r²SCAN": -0.904, "LDA": -1.34, "PBE0": -0.684, "ωB97M-V": -0.327, "Hartree–Fock": 0.356, "MP2": -0.167, "CCSD(T)": -0.307, "ZBL": 2.047, "Kr–C": 1.581, "Molière": 1.92}, {"distance_Å": 2.2, "r²SCAN": -1.425, "LDA": -1.791, "PBE0": -1.208, "ωB97M-V": -0.845, "Hartree–Fock": -0.259, "MP2": -1.031, "CCSD(T)": -0.926, "ZBL": 1.237, "Kr–C": 0.857, "Molière": 1.0}], "closest_approach": {"about": "The turning point of a head-on collision with that energy in the centre-of-mass frame, by interpolating each method's energies.", "values": [{"energy_eV": 1, "distance_Å": {"r²SCAN": 1.755, "LDA": 1.71, "PBE0": 1.774, "ωB97M-V": 1.807, "Hartree–Fock": 1.895, "MP2": 1.814, "CCSD(T)": 1.809, "ZBL": 2.288, "Kr–C": 2.149, "Molière": 2.2}, "formulas'_errors_in_%_of_r²SCAN's_distance": {"ZBL": 30.3, "Kr–C": 22.5, "Molière": 25.4}, "of_the_methods_but_Hartree–Fock": {"spread_in_%_of_r²SCAN's_distance": 5.9, "against_ZBL": "all stop the atoms closer together"}}, {"energy_eV": 3, "distance_Å": {"r²SCAN": 1.627, "LDA": 1.593, "PBE0": 1.638, "ωB97M-V": 1.656, "Hartree–Fock": 1.714, "MP2": 1.644, "CCSD(T)": 1.654, "ZBL": 1.856, "Kr–C": 1.795, "Molière": 1.865}, "formulas'_errors_in_%_of_r²SCAN's_distance": {"ZBL": 14.1, "Kr–C": 10.3, "Molière": 14.6}, "of_the_methods_but_Hartree–Fock": {"spread_in_%_of_r²SCAN's_distance": 3.9, "against_ZBL": "all stop the atoms closer together"}}, {"energy_eV": 10, "distance_Å": {"r²SCAN": 1.379, "LDA": 1.361, "PBE0": 1.387, "ωB97M-V": 1.396, "Hartree–Fock": 1.425, "MP2": 1.388, "CCSD(T)": 1.397, "ZBL": 1.443, "Kr–C": 1.424, "Molière": 1.509}, "formulas'_errors_in_%_of_r²SCAN's_distance": {"ZBL": 4.6, "Kr–C": 3.2, "Molière": 9.4}, "of_the_methods_but_Hartree–Fock": {"spread_in_%_of_r²SCAN's_distance": 2.7, "against_ZBL": "all stop the atoms closer together"}}, {"energy_eV": 30, "distance_Å": {"r²SCAN": 1.089, "LDA": 1.08, "PBE0": 1.092, "ωB97M-V": 1.094, "Hartree–Fock": 1.106, "MP2": 1.091, "CCSD(T)": 1.094, "ZBL": 1.116, "Kr–C": 1.11, "Molière": 1.197}, "formulas'_errors_in_%_of_r²SCAN's_distance": {"ZBL": 2.5, "Kr–C": 1.9, "Molière": 9.9}, "of_the_methods_but_Hartree–Fock": {"spread_in_%_of_r²SCAN's_distance": 1.3, "against_ZBL": "all stop the atoms closer together"}}, {"energy_eV": 100, "distance_Å": {"r²SCAN": 0.803, "LDA": 0.799, "PBE0": 0.804, "ωB97M-V": 0.805, "Hartree–Fock": 0.808, "MP2": 0.804, "CCSD(T)": 0.805, "ZBL": 0.807, "Kr–C": 0.805, "Molière": 0.877}, "formulas'_errors_in_%_of_r²SCAN's_distance": {"ZBL": 0.4, "Kr–C": 0.2, "Molière": 9.2}, "of_the_methods_but_Hartree–Fock": {"spread_in_%_of_r²SCAN's_distance": 0.7, "against_ZBL": "all stop the atoms closer together"}}, {"energy_eV": 300, "distance_Å": {"r²SCAN": 0.582, "LDA": 0.58, "PBE0": 0.582, "ωB97M-V": 0.583, "Hartree–Fock": 0.585, "MP2": 0.583, "CCSD(T)": 0.583, "ZBL": 0.572, "Kr–C": 0.573, "Molière": 0.614}, "formulas'_errors_in_%_of_r²SCAN's_distance": {"ZBL": -1.7, "Kr–C": -1.7, "Molière": 5.4}, "of_the_methods_but_Hartree–Fock": {"spread_in_%_of_r²SCAN's_distance": 0.5, "against_ZBL": "all stop the atoms farther apart"}}, {"energy_eV": 1000, "distance_Å": {"r²SCAN": 0.3686, "LDA": 0.368, "PBE0": 0.3685, "ωB97M-V": 0.3686, "Hartree–Fock": 0.3691, "MP2": 0.3685, "CCSD(T)": 0.3686, "ZBL": 0.3688, "Kr–C": 0.3684, "Molière": 0.3768}, "formulas'_errors_in_%_of_r²SCAN's_distance": {"ZBL": 0.1, "Kr–C": 0.0, "Molière": 2.2}, "of_the_methods_but_Hartree–Fock": {"spread_in_%_of_r²SCAN's_distance": 0.2, "against_ZBL": "all stop the atoms closer together"}}, {"energy_eV": 3000, "distance_Å": {"r²SCAN": 0.2299, "LDA": 0.2297, "PBE0": 0.2299, "ωB97M-V": 0.23, "Hartree–Fock": 0.2302, "MP2": 0.23, "CCSD(T)": 0.23, "ZBL": 0.229, "Kr–C": 0.2268, "Molière": 0.2238}, "formulas'_errors_in_%_of_r²SCAN's_distance": {"ZBL": -0.4, "Kr–C": -1.4, "Molière": -2.7}, "of_the_methods_but_Hartree–Fock": {"spread_in_%_of_r²SCAN's_distance": 0.1, "against_ZBL": "all stop the atoms farther apart"}}]}, "momentum_transfer_cross_section": {"about": "The classical scattering integral of 1 − cos θ over the impact area, at that energy in the centre-of-mass frame, by our own quadrature. A calculated curve counts only where it's positive, so the pair's attraction is left out. The nuclear stopping is the energy that the moving atom loses to one at rest, integrated over the impact area, and so is that area times half its loss in a head-on collision. It's for the elements' mean masses, and leaves out electronic stopping.", "values": [{"energy_eV": 100, "area_Å²": {"r²SCAN": 2.48, "LDA": 2.45, "PBE0": 2.49, "ωB97M-V": 2.49, "Hartree–Fock": 2.52, "MP2": 2.48, "CCSD(T)": 2.49, "ZBL": 2.52, "Kr–C": 2.51, "Molière": 2.97}, "formulas'_errors_in_%_of_r²SCAN's_area": {"ZBL": 1.7, "Kr–C": 1.2, "Molière": 19.8}, "nuclear_stopping": {"Be on Sn": {"energy_in_the_laboratory_eV": 108, "eV_Å²": {"r²SCAN": 35.0, "ZBL": 35.6}}, "Sn on Be": {"energy_in_the_laboratory_eV": 1417, "eV_Å²": {"r²SCAN": 461.0, "ZBL": 469.0}}}}, {"energy_eV": 300, "area_Å²": {"r²SCAN": 1.35, "LDA": 1.34, "PBE0": 1.35, "ωB97M-V": 1.36, "Hartree–Fock": 1.37, "MP2": 1.35, "CCSD(T)": 1.36, "ZBL": 1.32, "Kr–C": 1.32, "Molière": 1.55}, "formulas'_errors_in_%_of_r²SCAN's_area": {"ZBL": -2.3, "Kr–C": -2.3, "Molière": 14.8}, "nuclear_stopping": {"Be on Sn": {"energy_in_the_laboratory_eV": 323, "eV_Å²": {"r²SCAN": 57.3, "ZBL": 56.0}}, "Sn on Be": {"energy_in_the_laboratory_eV": 4252, "eV_Å²": {"r²SCAN": 755.0, "ZBL": 738.0}}}}, {"energy_eV": 1000, "area_Å²": {"r²SCAN": 0.591, "LDA": 0.588, "PBE0": 0.591, "ωB97M-V": 0.592, "Hartree–Fock": 0.594, "MP2": 0.591, "CCSD(T)": 0.591, "ZBL": 0.582, "Kr–C": 0.583, "Molière": 0.64}, "formulas'_errors_in_%_of_r²SCAN's_area": {"ZBL": -1.5, "Kr–C": -1.4, "Molière": 8.2}, "nuclear_stopping": {"Be on Sn": {"energy_in_the_laboratory_eV": 1076, "eV_Å²": {"r²SCAN": 83.5, "ZBL": 82.2}}, "Sn on Be": {"energy_in_the_laboratory_eV": 14172, "eV_Å²": {"r²SCAN": 1100.0, "ZBL": 1080.0}}}}, {"energy_eV": 3000, "area_Å²": {"r²SCAN": 0.245, "LDA": 0.244, "PBE0": 0.244, "ωB97M-V": 0.245, "Hartree–Fock": 0.245, "MP2": 0.245, "CCSD(T)": 0.245, "ZBL": 0.243, "Kr–C": 0.24, "Molière": 0.243}, "formulas'_errors_in_%_of_r²SCAN's_area": {"ZBL": -0.8, "Kr–C": -1.7, "Molière": -0.7}, "nuclear_stopping": {"Be on Sn": {"energy_in_the_laboratory_eV": 3228, "eV_Å²": {"r²SCAN": 104.0, "ZBL": 103.0}}, "Sn on Be": {"energy_in_the_laboratory_eV": 42517, "eV_Å²": {"r²SCAN": 1360.0, "ZBL": 1350.0}}}}]}, "electronic_states": {"about": "In r²SCAN. The screening is the energy as a share of the bare nuclei's repulsion. The spin is the excess of electrons with one spin over those with the other, or 2S. Where S² is well over S(S + 1), the determinant mixes several spin states, and its spin needn't be the true ground state's. Other methods' spins are given where their lowest configuration's differs. A dipole is positive if the second atom's end is. The next configuration's energy is over the lowest's, and is given only where one that was run lies within 1 eV. It has to differ in its numbers of σ, π, δ or φ electrons, or of doubly filled orbitals.", "values": [{"distance_Å": 0.125, "screening": 0.397, "electrons": "22 σ, 24 π, 8 δ", "spin": 0, "S²": 0.0, "highest_filled_level_eV": -7.88, "dipole_D": -0.1, "starts_tried": 4}, {"distance_Å": 0.15, "screening": 0.347, "electrons": "22 σ, 24 π, 8 δ", "spin": 0, "S²": 0.0, "highest_filled_level_eV": -7.84, "dipole_D": -0.1, "starts_tried": 5}, {"distance_Å": 0.2, "screening": 0.275, "electrons": "22 σ, 24 π, 8 δ", "spin": 0, "S²": 0.0, "highest_filled_level_eV": -6.66, "dipole_D": 0.32, "next_configuration_eV": 0.59, "starts_tried": 7}, {"distance_Å": 0.25, "screening": 0.218, "electrons": "22 σ, 24 π, 8 δ", "spin": 0, "S²": 0.0, "highest_filled_level_eV": -6.18, "dipole_D": 0.46, "spin_in_other_methods": {"Hartree–Fock": 2}, "next_configuration_eV": 0.01, "starts_tried": 9}, {"distance_Å": 0.3, "screening": 0.173, "electrons": "22 σ, 24 π, 8 δ", "spin": 0, "S²": 0.0, "highest_filled_level_eV": -6.26, "dipole_D": 0.25, "next_configuration_eV": 0.75, "starts_tried": 7}, {"distance_Å": 0.35, "screening": 0.138, "electrons": "22 σ, 24 π, 8 δ", "spin": 0, "S²": 0.0, "highest_filled_level_eV": -6.4, "dipole_D": 0.05, "starts_tried": 7}, {"distance_Å": 0.4, "screening": 0.113, "electrons": "22 σ, 24 π, 8 δ", "spin": 0, "S²": 0.0, "highest_filled_level_eV": -6.56, "dipole_D": -0.11, "starts_tried": 7}, {"distance_Å": 0.45, "screening": 0.0939, "electrons": "22 σ, 24 π, 8 δ", "spin": 0, "S²": 0.0, "highest_filled_level_eV": -6.72, "dipole_D": -0.28, "starts_tried": 8}, {"distance_Å": 0.5, "screening": 0.0796, "electrons": "22 σ, 24 π, 8 δ", "spin": 0, "S²": 0.0, "highest_filled_level_eV": -6.89, "dipole_D": -0.67, "next_configuration_eV": 0.7, "starts_tried": 8}, {"distance_Å": 0.6, "screening": 0.0572, "electrons": "23 σ, 23 π, 8 δ", "spin": 2, "S²": 2.01, "highest_filled_level_eV": -5.64, "dipole_D": -0.96, "next_configuration_eV": 0.26, "starts_tried": 11}, {"distance_Å": 0.7, "screening": 0.0401, "electrons": "24 σ, 22 π, 8 δ", "spin": 2, "S²": 2.01, "highest_filled_level_eV": -5.48, "dipole_D": 0.47, "next_configuration_eV": 0.07, "starts_tried": 11}, {"distance_Å": 0.8, "screening": 0.0282, "electrons": "23 σ, 23 π, 8 δ", "spin": 2, "S²": 2.01, "highest_filled_level_eV": -5.5, "dipole_D": 0.31, "next_configuration_eV": 0.26, "starts_tried": 11}, {"distance_Å": 0.9, "screening": 0.0202, "electrons": "23 σ, 23 π, 8 δ", "spin": 2, "S²": 2.01, "highest_filled_level_eV": -5.52, "dipole_D": 0.51, "next_configuration_eV": 0.58, "starts_tried": 11}, {"distance_Å": 1.0, "screening": 0.0148, "electrons": "23 σ, 23 π, 8 δ", "spin": 2, "S²": 2.01, "highest_filled_level_eV": -5.48, "dipole_D": 0.64, "next_configuration_eV": 0.72, "starts_tried": 11}, {"distance_Å": 1.1, "screening": 0.011, "electrons": "23 σ, 23 π, 8 δ", "spin": 2, "S²": 2.01, "highest_filled_level_eV": -5.37, "dipole_D": 0.65, "next_configuration_eV": 0.69, "starts_tried": 11}, {"distance_Å": 1.2, "screening": 0.00821, "electrons": "23 σ, 23 π, 8 δ", "spin": 2, "S²": 2.01, "highest_filled_level_eV": -5.2, "dipole_D": 0.53, "next_configuration_eV": 0.7, "starts_tried": 13}, {"distance_Å": 1.3, "screening": 0.00611, "electrons": "23 σ, 23 π, 8 δ", "spin": 2, "S²": 2.02, "highest_filled_level_eV": -5.0, "dipole_D": 0.26, "next_configuration_eV": 0.47, "starts_tried": 13}, {"distance_Å": 1.4, "screening": 0.00448, "electrons": "23 σ, 23 π, 8 δ", "spin": 2, "S²": 2.02, "highest_filled_level_eV": -4.79, "dipole_D": -0.07, "next_configuration_eV": 0.17, "starts_tried": 15}, {"distance_Å": 1.5, "screening": 0.00313, "electrons": "24 σ, 22 π, 8 δ", "spin": 2, "S²": 2.04, "highest_filled_level_eV": -5.03, "dipole_D": -0.41, "next_configuration_eV": 0.14, "starts_tried": 17}, {"distance_Å": 1.6, "screening": 0.00197, "electrons": "24 σ, 22 π, 8 δ", "spin": 2, "S²": 2.04, "highest_filled_level_eV": -5.12, "dipole_D": -0.73, "next_configuration_eV": 0.46, "starts_tried": 15}, {"distance_Å": 1.8, "screening": 0.000317, "electrons": "24 σ, 22 π, 8 δ", "spin": 2, "S²": 2.06, "highest_filled_level_eV": -5.29, "dipole_D": -1.32, "next_configuration_eV": 0.96, "starts_tried": 15}, {"distance_Å": 2.0, "screening": -0.000628, "electrons": "24 σ, 22 π, 8 δ", "spin": 2, "S²": 2.08, "highest_filled_level_eV": -5.09, "dipole_D": -1.41, "next_configuration_eV": 0.96, "starts_tried": 16}, {"distance_Å": 2.2, "screening": -0.00109, "electrons": "24 σ, 22 π, 8 δ", "spin": 2, "S²": 2.12, "highest_filled_level_eV": -4.88, "dipole_D": -1.18, "next_configuration_eV": 0.83, "starts_tried": 16}]}, "convergence_with_the_basis": [{"distance_Å": 0.25, "r²SCAN_eV": {"double_zeta": 2520.7, "triple_zeta": 2515.4, "quadruple_zeta": 2514.7}, "triple_over_quadruple_in_%": 0.0}, {"distance_Å": 0.6, "r²SCAN_eV": {"double_zeta": 276.7, "triple_zeta": 274.3, "quadruple_zeta": 274.0}, "triple_over_quadruple_in_%": 0.1}, {"distance_Å": 1.1, "r²SCAN_eV": {"double_zeta": 29.22, "triple_zeta": 28.76, "quadruple_zeta": 28.69}, "triple_over_quadruple_in_%": 0.3}, {"distance_Å": 1.6, "r²SCAN_eV": {"double_zeta": 3.62, "triple_zeta": 3.539, "quadruple_zeta": 3.526}, "triple_over_quadruple_in_%": 0.4}], "against_VASP": {"about": "How close VASP's PAW files can come. These are other runs than those above: r²SCAN without spin and with Fermi smearing of 0.3 eV, for the pair and its atoms, so that both codes treat spin and occupations alike. The values are free energies. VASP had its PBE-made files, a cubic box of 11 Å and the stated cutoff. Its error is against PySCF with all electrons, and includes those of its frozen cores, its overlapping spheres, its cutoff and its box, and that of PySCF's basis. The box's reached 3.5% in tests with Cs, at 3 eV. VASP's error is given as a percentage only where the all-electron repulsion is over 3 eV. A null is a run that didn't converge or finish, as VASP's may not where its spheres overlap far.", "values": [{"distance_Å": 0.7, "all_electrons_eV": 165.1, "VASP_eV": {"Be and Sn at 400 eV": 75.37, "Be_sv and Sn_d at 400 eV": 136.7, "Be_sv_GW and Sn_sv_GW at 900 eV": 177.8}, "error_in_%": {"Be and Sn at 400 eV": -54.3, "Be_sv and Sn_d at 400 eV": -17.2, "Be_sv_GW and Sn_sv_GW at 900 eV": 7.7}}, {"distance_Å": 0.8, "all_electrons_eV": 101.7, "VASP_eV": {"Be and Sn at 400 eV": 56.71, "Be_sv and Sn_d at 400 eV": 81.22, "Be_sv_GW and Sn_sv_GW at 900 eV": 107.4}, "error_in_%": {"Be and Sn at 400 eV": -44.2, "Be_sv and Sn_d at 400 eV": -20.1, "Be_sv_GW and Sn_sv_GW at 900 eV": 5.6}}, {"distance_Å": 0.9, "all_electrons_eV": 64.81, "VASP_eV": {"Be and Sn at 400 eV": 42.87, "Be_sv and Sn_d at 400 eV": 49.42, "Be_sv_GW and Sn_sv_GW at 900 eV": 68.09}, "error_in_%": {"Be and Sn at 400 eV": -33.9, "Be_sv and Sn_d at 400 eV": -23.7, "Be_sv_GW and Sn_sv_GW at 900 eV": 5.1}}, {"distance_Å": 1.0, "all_electrons_eV": 42.69, "VASP_eV": {"Be and Sn at 400 eV": 32.42, "Be_sv and Sn_d at 400 eV": 32.83, "Be_sv_GW and Sn_sv_GW at 900 eV": 44.28}, "error_in_%": {"Be and Sn at 400 eV": -24.1, "Be_sv and Sn_d at 400 eV": -23.1, "Be_sv_GW and Sn_sv_GW at 900 eV": 3.7}}, {"distance_Å": 1.1, "all_electrons_eV": 28.87, "VASP_eV": {"Be and Sn at 400 eV": 24.45, "Be_sv and Sn_d at 400 eV": 24.09, "Be_sv_GW and Sn_sv_GW at 900 eV": 29.53}, "error_in_%": {"Be and Sn at 400 eV": -15.3, "Be_sv and Sn_d at 400 eV": -16.6, "Be_sv_GW and Sn_sv_GW at 900 eV": 2.3}}, {"distance_Å": 1.2, "all_electrons_eV": 19.83, "VASP_eV": {"Be and Sn at 400 eV": 18.29, "Be_sv and Sn_d at 400 eV": 18.49, "Be_sv_GW and Sn_sv_GW at 900 eV": 20.13}, "error_in_%": {"Be and Sn at 400 eV": -7.7, "Be_sv and Sn_d at 400 eV": -6.7, "Be_sv_GW and Sn_sv_GW at 900 eV": 1.5}}, {"distance_Å": 1.3, "all_electrons_eV": 13.64, "VASP_eV": {"Be and Sn at 400 eV": 13.45, "Be_sv and Sn_d at 400 eV": 13.91, "Be_sv_GW and Sn_sv_GW at 900 eV": 13.79}, "error_in_%": {"Be and Sn at 400 eV": -1.4, "Be_sv and Sn_d at 400 eV": 1.9, "Be_sv_GW and Sn_sv_GW at 900 eV": 1.1}}, {"distance_Å": 1.4, "all_electrons_eV": 9.237, "VASP_eV": {"Be and Sn at 400 eV": 9.557, "Be_sv and Sn_d at 400 eV": 9.836, "Be_sv_GW and Sn_sv_GW at 900 eV": 9.3}, "error_in_%": {"Be and Sn at 400 eV": 3.5, "Be_sv and Sn_d at 400 eV": 6.5, "Be_sv_GW and Sn_sv_GW at 900 eV": 0.7}}, {"distance_Å": 1.5, "all_electrons_eV": 6.018, "VASP_eV": {"Be and Sn at 400 eV": 6.425, "Be_sv and Sn_d at 400 eV": 6.425, "Be_sv_GW and Sn_sv_GW at 900 eV": 6.042}, "error_in_%": {"Be and Sn at 400 eV": 6.8, "Be_sv and Sn_d at 400 eV": 6.8, "Be_sv_GW and Sn_sv_GW at 900 eV": 0.4}}, {"distance_Å": 1.6, "all_electrons_eV": 3.645, "VASP_eV": {"Be and Sn at 400 eV": 3.979, "Be_sv and Sn_d at 400 eV": 3.827, "Be_sv_GW and Sn_sv_GW at 900 eV": 3.652}, "error_in_%": {"Be and Sn at 400 eV": 9.1, "Be_sv and Sn_d at 400 eV": 5.0, "Be_sv_GW and Sn_sv_GW at 900 eV": 0.2}}, {"distance_Å": 1.8, "all_electrons_eV": 0.667, "VASP_eV": {"Be and Sn at 400 eV": 0.817, "Be_sv and Sn_d at 400 eV": 0.684, "Be_sv_GW and Sn_sv_GW at 900 eV": 0.671}}]}, "run_times": ["a free atom's levels in PySCF, in r²SCAN and then Hartree–Fock, to choose its frozen core, 2 runs (1 atoms): 2 to 9 s each on 16 vCPUs (AMD EPYC).", "all-electron runs of a free atom in PySCF: a search of its configurations in r²SCAN, and then LDA, PBE0, ωB97M-V, Hartree–Fock, MP2 and CCSD(T), 2 runs (1 atoms): 8 to 44 s each on 16 vCPUs (AMD EPYC).", "all-electron runs of the pair at each distance in PySCF: a search of its configurations in r²SCAN, and then LDA, PBE0, ωB97M-V, Hartree–Fock, MP2 and CCSD(T) (2 atoms): 1,490 s on 32 vCPUs (AMD EPYC).", "a search of the pair's configurations, in all-electron Hartree–Fock in PySCF (2 atoms): 749 s on 16 vCPUs (Intel Xeon).", "all-electron r²SCAN single points without spin in PySCF, of the pair and its atoms (2 atoms): 49 s on 16 vCPUs (AMD EPYC)."]}